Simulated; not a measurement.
{"formula": "Rb3PaV2Te6", "space_group": "C2/m", "property": "refractive index and optical absorption", "method": {"name": "r²SCAN+rVV10 by independent particles, moved to HSE06's gap, without excitons, local fields, phonons or spin–orbit coupling", "program": "dft", "known_error": "We have no test on magnets, and in our tests on 54 other crystals with direct gaps over 1.2 eV, it missed the refractive index measured below the gap by 3% on average."}, "notes": ["Spin–orbit coupling, which is left out, splits a partly filled f shell, and may change the gap and this spectrum markedly.", "HSE06 can open a false gap in a magnetic chalcogenide, pnictide or intermetallic compound of V, Cr, Fe, Co or Ni that is really a metal, or make a real gap far too wide: in one of our tests three times the measured one.", "The onsets share the error of HSE06's gap. We have no test on such magnets, and in our tests on four magnetic dioxides of actinides HSE06 missed the measured gap by 0.3 eV on average.", "Coordinates of k are in the reciprocal axes of the conventional cell.", "The remaining notes are on the crystal's structure and ground state.", "Few compounds of Pa have been made, so a missing competing phase is likelier than usual.", "A partly filled 5f shell has several states in r²SCAN, and a calculation can end in one that is up to 0.1 eV per atom above the lowest, with another gap and another ranking of the magnetic orders.", "With moments on an open 5f shell, the gap in r²SCAN+rVV10 was typically one to two thirds of HSE06's in our tests, both without spin–orbit coupling, which may narrow them.", "r²SCAN+rVV10 can choose the wrong magnetic order, or give one to a crystal that really has none."], "caution": "Some of these results are doubtful; see the notes after them.", "structure": {"cell": {"a": 7.369, "b": 12.75, "c": 8.804, "beta": 106.23}, "sites": [["Rb", "2a", 0, 0, 0], ["Rb", "4g", 0, 0.3379, 0], ["Pa", "2d", 0, 0.5, 0.5], ["V", "4h", 0, 0.1671, 0.5], ["Te", "4i", 0.214, 0, 0.6884], ["Te", "8j", 0.2378, 0.3258, 0.6905]], "relaxed_in": "r²SCAN+rVV10", "starting_structure": "a calculated one from the Alexandria database"}, "values": {"refractive_index_at_long_wavelengths": 2.56, "electronic_permittivity": 6.57, "refractive_index_at_589_nm": 3.02, "refractive_index_at_589_nm_by_polarisation": {"perpendicular to the ab plane": 2.56, "along b": 3.22, "along a": 3.23}, "birefringence_at_long_wavelengths": 0.29, "birefringence_at_589_nm": 0.669, "abbe_number": null, "onset_of_direct_absorption_at_1_per_μm_eV": 2.05, "onset_above_band_gap_eV": 0.16, "onset_of_direct_absorption_at_10_per_μm_eV": 2.33, "direct_absorption_at_589_nm_per_μm": 1.1, "efficiency_of_an_ideal_solar_cell_0.5_μm_thick_by_direct_absorption_percent": 20.1}, "ground_state": {"method": "r²SCAN+rVV10", "program": "dft", "energy_above_hull_meV_per_atom": 0, "magnetic_order": "ferromagnetic", "kind_of_order_is_decided_in_this_method": false}, "notes_on_the_results": {"notes": ["Every transition is moved up by 1.23 eV, which makes the least direct gap 1.90 eV, as in HSE06. That is also its band gap.", "The transition across r²SCAN+rVV10's least direct gap, at a point near k = (0, 0.45, 0.5), is forbidden or nearly so: its Kane energy 2|p|²/m is under 0.01 eV. The first transition at that point whose mean Kane energy is 1 eV or more lies 2.57 eV higher.", "Some polarisation reaches 1 per μm at 2.03 eV, and at 2.25 eV all of them do, a spread of 0.22 eV. The first polarisation lies along b and the last nearly perpendicular to the ab plane, 90° apart. In between, the strongest absorption falls back to 1.6 per μm, at 2.09 eV.", "Up to 9 eV, the mean ε₂, smoothed by 0.1 eV, has 6 peaks, of which the lowest in energy and the most prominent are 5.0 at 2.6 eV, 6.1 at 3.6 eV, 7.6 at 4.4 eV and 7.2 at 7.7 eV.", "Light of 589 nm lies above the direct gap, so the index there is the real part of a complex one, which we haven't tested and which can change fast with the wavelength. The mean index rises by 0.0490 from 656 to 486 nm, for an Abbe number of 41.4, which doesn't count, since the crystal absorbs at or near those wavelengths.", "Sunlight (AM1.5G) offers 17.0 mA/cm² above the band gap of 1.90 eV, of which a film 500 nm thick on a mirror, with no reflection at its front, absorbs 13.7. With only the radiative loss of a perfect absorber with that gap, a film's efficiency would be 20.1%. That is as uncertain as the absorption near the edge.", "The shift exceeds the gap that it corrects, so the strength of the absorption near the edge is uncertain. Where that absorption is strong, the index is uncertain too, even at long wavelengths. In a magnet one shift for all transitions is crude, and those within an ion's own shell, which colour many such crystals, are missing. With Pa, spin–orbit coupling could lower the edge by anything from almost nothing to about 1.2 eV, and no value from this spectrum is corrected for that. If p, d or f levels of Pa and Te form a band edge, spin–orbit coupling mixes them, which can brighten a weak or forbidden transition, though not one that parity forbids, and can shrink the spread between polarisations. r²SCAN+rVV10 misplaces the f levels of Pa, so the transitions from or to them are unreliable.", "The remaining notes are on the crystal's structure and ground state.", "The ground state's moments on protactinium are the spins alone, without the orbital moments that spin–orbit coupling brings. The real moments on protactinium, and their order, may be quite different, or they may vanish.", "The magnetic order is undecided, since the lowest states are too close to rank with confidence."]}, "run_times": {"this_property": ["HSE06 single point with band energies, 2 runs (12 atoms, 3×3×3 k-mesh, bands at 9 k-points, spin-polarised): 11 min each on 16 vCPUs (Intel Xeon).", "PBEsol+U single point, 3 runs (12 atoms, 8 k-points, spin-polarised): 26 to 95 s each on 4 vCPUs (Intel Xeon), summing to 2.7 min.", "PBEsol+U search for the lowest filling of the orbitals (12 atoms, 8 k-points, spin-polarised, light settings): 89 s on 4 vCPUs (Intel Xeon).", "r²SCAN+rVV10 single point with independent-particle optics, 2 runs (12 atoms, 100 k-points, spin-polarised): 85 s (1 k-point for the optics, 42 empty bands) and 15 min (91 empty bands, k·p interpolation between the k-points) on 16 vCPUs (Intel Xeon).", "Together these used 11 vCPU-hours."]}}